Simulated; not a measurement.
{"formula": "CeS", "space_group": "Fm-3m", "property": "relaxed structure and ground state", "method": {"name": "r²SCAN+D4", "program": "dft", "in_general": "The crystal is relaxed with density functional theory in a plane-wave PAW code, using r²SCAN+D4, with spin. That is r²SCAN, a meta-GGA functional, with the D4 correction for dispersion forces. DFT starts from a learned potential's guess (PET-MAD or PET-OMat) where that lies near the starting structure, and from the starting structure too where the guess goes far. A few collinear magnetic orders are tried wherever a moment survives, and the relaxation keeps the starting symmetry unless such an order lowers it. All this is at 0 K, for perfectly ordered crystals, without zero-point energy, spin–orbit coupling or a Hubbard U. D4 adds an attraction between pairs of atoms, whose strength goes by their elements, their numbers of neighbours and their estimated charges, and a term for triples. For many elements the pairs' strength can change abruptly with the number of neighbours, which put steps of up to 40 meV per atom in the energies of their measured crystals as we scaled the cells. Such steps turned up with Be, Na, Mg, K, Ca, Cr, Mn, Fe, Co, Ni, Rb, Sr, Tc, Ru, Pd, In, Sn, Cs, Ba, Eu, Re, Os, Tl and Pb, though seldom with some of them. Smaller ones, of up to about 7 meV per atom, also turned up with some of the other elements, most often Mo and W.", "caveats": ["The ground state's runs didn't search the filling of the open d or f shell, so a state of lower energy, perhaps with a gap, may have been missed."]}, "notes": ["r²SCAN leaves the 4f electron of trivalent Ce at the Fermi level, which can make an insulator a metal. A partly filled 4f shell has several states in r²SCAN, and a calculation can end in one that is up to 0.1 eV per atom above the lowest."], "structure": {"cell": {"a": 5.789}, "sites": [["Ce", "4a", 0, 0, 0], ["S", "4b", 0.5, 0.5, 0.5]], "relaxed_in": "r²SCAN+D4", "starting_structure": "a measured one from the Crystallography Open Database", "before_relaxation": {"space_group": "Fm-3m", "cell": {"a": 5.778}, "sites": [["Ce", "4a", 0, 0, 0], ["S", "4b", 0.5, 0.5, 0.5]]}}, "values": {"volume_Å3_per_atom": 24.25, "density_g_per_cm3": 5.9, "formation_energy_eV_per_atom": -2.371, "band_gap_eV": 0.0, "magnetic_order": "antiferromagnetic", "net_spin_moment_μB_per_formula_unit": 0.0, "largest_atomic_spin_moment_μB": 1.02}, "measured": ["Measured at an unlisted temperature: a = 5.778 Å (Wyckoff, Crystal Structures, volume 1, 1963; COD 9008614). The relaxed volume is 0.6% larger."], "notes_on_the_results": {"notes": ["Relaxed CeS: space group Fm-3m, 2 atoms in the primitive cell, 24.25 Å³ per atom, 5.90 g/cm³", "Neighbours: Ce has 6 S at 2.89 Å [CeS₆ octahedron]. S has 6 Ce at 2.89 Å.", "Formation energy: −2.371 eV per atom, from fcc Ce (space group Fm-3m) and orthorhombic S₈ (space group Fddd).", "Magnetism: antiferromagnetic, with no net moment. Spins are opposed in 2/3 of the Ce–Ce pairs at 4.09 Å and in 1/3 at 5.79 Å. The pairs that S bridges at over 140° are Ce–S–Ce at 5.79 Å (180°), 1/3 opposed. The moments within atomic spheres, whose radii are about 0.4 of each atom's shortest bond and so grow with it, are Ce ±1.02 μB.", "This is the lowest state found from five collinear starts. On the structure relaxed from parallel spins, rougher runs with fewer k-points give the states these energies in meV per Ce, by the share of Ce–Ce pairs that are opposed: this order (2/3 at 4.09 Å and 1/3 at 5.79 Å), −16.8; 2/3 at 4.09 Å and none at 5.79 Å, −11.1; parallel, 0; half at 4.09 Å and all at 5.79 Å, +78. With the full k-points, and relaxed only where that promised a gain, this state lies 13.8 meV per Ce below parallel spins. This order promised next to none, so its structure is the one to which the parallel start relaxed. The list leaves out the state without moments, which lies at +221.", "Band gap (r²SCAN+D4): none, so it is a metal. The density of states at the Fermi level, averaged over about 0.1 eV, is 0.84 per eV per atom."]}, "run_times": {"this_calculation": ["r²SCAN+D4 single point, 7 runs: from 3 s (2 atoms, 10×10×10 k-mesh, light settings) to 23 s (8 atoms, 432 k-points, spin-polarised, light settings) on 4 vCPUs, summing to 62 s.", "r²SCAN+D4 single point (8 atoms, 1,024 k-points, spin-polarised): 34 s on 16 vCPUs (AMD EPYC).", "r²SCAN+D4 relaxation, 2 runs (2 atoms, spin-polarised): 20 s (2,000 k-points, 5 steps) and 48 s (16×16×16 k-mesh, 4 steps) on 4 vCPUs.", "r²SCAN+D4 relaxation (4 atoms, 2,048 k-points, spin-polarised, 4 steps): 57 s on 16 vCPUs (AMD EPYC).", "r²SCAN+D4 single point with band energies (8 atoms, 1,024 k-points, bands at 105 k-points, spin-polarised): 34 s on 16 vCPUs (AMD EPYC).", "Together these used 42 vCPU-minutes."]}}